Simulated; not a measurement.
{"formula": "Ca2AuZn4Ga3", "space_group": "P-4m2", "property": "Bader charges", "method": {"name": "r²SCAN, with Bader's analysis of the density", "program": "our DFT code", "known_error": "In our tests on over 100 crystals, our DFT code's and VASP's mean charges of an element differed by 0.01 e in the median, and by about 0.3 e at most, in perchlorates, where our DFT code's match a calculation with all the electrons."}, "notes": ["Sites are numbered by element in the order of the structure's list, and are given only where an element's atoms differ by 0.05 e or more.", "A Bader charge is not an oxidation state: in a salt it's usually smaller, and in an alloy it also counts how the atoms share the space.", "Our own script averages the atoms' charges, and gives any maximum of the density on a bond between two like atoms of a non-metal or metalloid to those atoms.", "Electrons between the atoms, as in an electride, count as an atom's unless the density has a maximum there.", "The values leave out spin–orbit coupling."], "values": {"mean_charges_e": {"Ca": 1.41, "Au": -1.01, "Zn": -0.16, "Ga": -0.39}, "charges_of_unlike_sites_e": {"Ga1": -0.06, "Ga2": -0.56}, "mean_basin_volumes_Å3": {"Ca": 14.4, "Au": 25.8, "Zn": 18.0, "Ga": 21.2}}, "structure": {"cell": {"a": 4.192, "c": 10.827}, "sites": [["Ca", "2g", 0, 0.5, 0.2502], ["Au", "1a", 0, 0, 0], ["Zn", "1c", 0.5, 0.5, 0.5], ["Zn", "1d", 0, 0, 0.5], ["Zn", "2g", 0, 0.5, 0.8604], ["Ga", "1b", 0.5, 0.5, 0], ["Ga", "2g", 0, 0.5, 0.6338]], "relaxed_in": "r²SCAN", "starting_structure": "a calculated one from the Alexandria database"}, "ground_state": {"method": "r²SCAN", "program": "our DFT code", "energy_above_hull_meV_per_atom": 49, "magnetic_order": "none"}, "run_times": {"this_property": ["Our DFT code, r²SCAN single point with Bader charges (10 atoms, 432 k-points): 39 s on 4 vCPUs (AMD EPYC)."]}}